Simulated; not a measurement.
{"material": "amorphous Si₇₇Mg₂₃ oxynitride with 32% N", "nominal_atomic_percent": {"Mg": 9.11, "N": 19.33, "O": 41.08, "Si": 30.48}, "how_its_cells_were_made": "The learned potential PET-MAD-S 1.6 cooled 6 melts of about 98 atoms (starting temperature 3600 to 4100 K) at 80 to 91 K/ps, with its pressure corrected to DFT's, to 45% of their starting temperature, and then to 300 K in a few ps. VASP, in r²SCAN+rVV10 without spin, then relaxed each glass's atoms and volume at 0 K. Springs kept the hot anions from pairing. So fast a quench leaves more disorder than a real glass has, and the composition may really crystallise or unmix.", "cell": "Number 6 of 6. One cell's values scatter about the glass's.", "atoms_in_the_cell": {"Mg": 9, "N": 18, "O": 40, "Si": 29}, "structure": {"method": "A learned potential's quench, last relaxed in r²SCAN+rVV10 by our DFT code.", "cubic_cell_side_angstrom": 10.579, "positions_angstrom": {"Mg": [[2.54, 9.29, 3.84], [5.16, 5.38, 9.76], [2.07, 7.79, 0.29], [4.39, 9.77, 0.53], [2.15, 10.37, 9.06], [10.03, 0.19, 7.78], [6.94, 3.64, 2.91], [9.55, 8.11, 2.61], [7.92, 0.51, 0.35]], "N": [[8.28, 3.52, 4.53], [7.5, 8.01, 7.0], [1.56, 9.86, 5.71], [4.8, 3.64, 2.98], [5.22, 6.72, 8.13], [8.59, 9.84, 9.24], [0.54, 9.63, 3.14], [9.18, 9.81, 5.28], [5.71, 6.74, 5.31], [3.85, 0.96, 9.05], [5.84, 9.35, 8.84], [8.28, 7.3, 4.29], [1.8, 1.28, 2.09], [3.95, 5.48, 0.89], [10.44, 7.89, 0.44], [10.52, 6.26, 8.62], [0.49, 9.11, 8.63], [2.33, 3.35, 9.97]], "O": [[6.67, 5.3, 0.28], [8.03, 9.63, 2.82], [6.38, 1.21, 9.77], [1.41, 5.83, 0.23], [3.72, 8.24, 9.96], [0.76, 1.28, 8.91], [10.09, 10.48, 0.66], [7.82, 7.55, 1.47], [1.85, 7.39, 7.12], [7.0, 2.35, 1.32], [2.94, 3.28, 5.18], [2.01, 3.99, 1.98], [6.32, 9.78, 0.95], [3.91, 1.31, 3.88], [10.07, 7.64, 6.37], [3.64, 9.88, 2.39], [9.56, 4.5, 6.64], [3.81, 3.46, 7.71], [0.03, 3.22, 3.22], [4.97, 3.28, 10.0], [5.88, 8.16, 3.1], [3.58, 9.14, 7.55], [7.68, 2.53, 6.84], [6.89, 0.65, 4.84], [8.89, 1.25, 3.27], [3.76, 6.18, 3.47], [5.83, 0.79, 7.14], [10.29, 3.66, 8.98], [3.48, 5.59, 6.1], [1.44, 4.38, 7.15], [1.92, 9.76, 0.5], [7.72, 7.33, 9.52], [5.48, 2.77, 5.42], [6.29, 5.67, 2.88], [10.52, 1.42, 5.11], [7.1, 5.13, 6.79], [4.5, 1.34, 1.16], [9.21, 5.56, 0.4], [3.32, 8.04, 5.12], [0.08, 2.64, 0.66]], "Si": [[4.07, 6.57, 5.0], [0.24, 10.34, 4.79], [9.56, 2.46, 4.17], [2.54, 4.65, 0.6], [8.67, 8.13, 5.72], [2.5, 8.68, 6.41], [6.38, 6.62, 6.89], [6.51, 1.71, 6.04], [7.45, 8.69, 8.64], [6.68, 6.92, 3.93], [2.9, 4.16, 6.54], [10.03, 9.24, 10.03], [0.73, 2.67, 9.74], [4.65, 5.22, 2.44], [8.11, 4.0, 6.15], [7.79, 6.38, 0.26], [5.42, 0.43, 8.64], [4.27, 2.85, 4.32], [10.47, 6.33, 10.33], [0.37, 7.65, 7.73], [6.87, 8.78, 2.03], [3.48, 0.92, 2.38], [5.72, 2.17, 0.4], [0.98, 2.77, 2.02], [0.02, 4.73, 7.82], [8.18, 0.05, 4.11], [3.66, 2.66, 9.13], [0.91, 10.42, 1.63], [4.58, 8.21, 8.57]]}}, "density": {"method": "The volume that VASP's r²SCAN+rVV10 gave after the learned potential's quench.", "known_error": "It was 4% from the measured density (root mean square) in 45 oxide glasses and dense films.", "g_per_cm3": 2.7}, "thermal_conductivity": {"method": "Calculated by the harmonic theory of Allen and Feldman, in r²SCAN+rVV10 without spin, by our plane-wave PAW DFT code. That relaxed the cell's atoms again at its volume, to 0.003 eV/Å, and found its force constants by perturbation theory, at 500 eV and Γ. They were interpolated to 4×4×4 wavevectors, with the long-ranged forces of the Born charges. A mode's diffusivity sums its couplings to the others by the heat flux, and we gave that sum's delta function a Gaussian's standard deviation of 1.6 meV, which is four spacings of the lower half of the modes. The modes have Bose–Einstein statistics, and the structure is frozen at every temperature. Anharmonicity, the long free paths of sound waves, any electrons' heat and a film's interfaces are left out.", "known_error": "It usually reads low, and it failed its check on films. For about 55 bulk oxide glasses at room temperature, it gave a median 0.8 of the measured value, and 0.65 to 1.1 for eight in ten. About a quarter of those were measured as diffusivities, which we multiplied by our own heat capacities. For 19 oxide and nitride films the median was 0.8 too, but that range was 0.5 to 1.6, and it predicted the changes between one laboratory's films no better than assuming none. In–Zn and In–Ga–Zn oxides read 0.45 to 0.75, and no oxide of Hf or Zr could be checked. Other temperatures are nearly unchecked, and the cold values can be much lower still, as Si₃N₄'s was at 100 K.", "at_300_k_w_per_m_k": 1.08, "along_x_y_and_z_at_300_k_w_per_m_k": [1.11, 0.985, 1.15], "by_temperature_w_per_m_k": {"100 K": 0.47, "150 K": 0.703, "200 K": 0.87, "250 K": 0.992, "300 K": 1.08, "400 K": 1.21, "500 K": 1.28, "600 K": 1.33}}, "dielectric_response": {"method": "Perturbation theory in r²SCAN+rVV10 by our DFT code, on a shifted 2×2×2 mesh, with the ions' part from the harmonic modes at Γ. One soft mode can dominate that part in a cell.", "known_error": "These weren't themselves checked against measurements. In 356 oxide cells both constants were a median 2% above those of a method in VASP, whose static constant erred by about 25% against measured oxides. That one was 1.6 to 1.8 times too high for five of nine films with much La or Zr, and only 0.4 to 0.6 of the four highest measured constants, those of Nb₂O₅, SrTa₂O₆, LaLuO₃ and a bismuth borate.", "electronic_dielectric_constant": 2.87, "static_dielectric_constant": 7.21, "mean_born_charges_e": {"Mg": 2.07, "N": -2.15, "O": -1.8, "Si": 3.17}}, "run_times": ["r²SCAN+rVV10 relaxation, perturbation theory with a field and Allen–Feldman sums in our DFT code (96 atoms): 329 s on 16 vCPUs (AMD EPYC)."]}